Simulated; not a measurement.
{"molecule": "ZnH(NH2)", "what": "The cross section and rate for the ionisation of amidohydridozinc by electrons, with its polarisability, in the gas", "formula": "H3NZn", "ligands": {"NH2": "amido"}, "about": "Each species is calculated as one molecule in vacuum, in its lowest form found. Molecules are chosen to fill series, and some have never been made.", "series": ["The ions of MH(NH2), in the gas", "The ions of Zn(NH2)X, in the gas", "The ions of ZnHX, in the gas", "The ions of ZnH₂₋ₙ(NH2)ₙ, in the gas"], "method": {"structure": "The lowest form found of the neutral, a singlet, from starts that the learned potential OrbMol-v2 proposed. It was relaxed in ωB97X-D3(BJ), in PySCF.", "cross_section": "The binary-encounter-Bethe (BEB) model of Kim and Rudd (Phys. Rev. A 50, 3954), a formula with no fitted constant, on the binding and kinetic energies of Hartree–Fock orbitals from PySCF 2.15.1. Those are in def2-TZVP. The level with the largest share (100%) of the orbital that ωB97X-D3(BJ)'s ion lacks is moved to ωB97M-V's vertical ionisation energy, as is any that lies above that, and the others keep Hartree–Fock's energies, which are often too deep. The rates depend strongly on those levels, so they're rougher than the peak. It's the total over all the ions that a collision gives, but leaves out excitation followed by autoionisation. Orbitals of like energies are listed together. Atoms beyond Ne have that basis uncontracted, and SBKJC core potentials, after Huo and Kim (Chem. Phys. Lett. 319, 576). Ionisation from those cores is left out.", "on_G₀W₀'s_levels": "The same sum, on ωB97X-D3(BJ)'s orbitals in that basis, with their binding energies from PySCF's G₀W₀ (density-fitted, by analytic continuation), and with no level moved. Each estimates a band of the photoelectron spectrum, without spin–orbit coupling, though beyond about 20 eV a real band often breaks up into satellites. Levels that DFT puts deeper than 40 eV only keep DFT's energies, and are marked so. A level's make-up is Löwdin's, in the free atoms' orbitals.", "dipole_and_polarisability": "ωB97M-V without its VV10 term, in PySCF, with all electrons in x2c-TZVPPall and diffuse functions. The polarisability is the electronic part alone, from the dipole in small static fields."}, "checks_against_measurements": ["On 13 measured peak cross sections of main-group molecules (etchants, CO2 and halides of Si, Ga, Ge and Sn), BEB on Hartree–Fock's levels is off by a mean of 1.54 Å² (20.6%), and it misses the limits that were set beforehand (20% in values, 50% in their differences, and 85% of those with the right sign). Its mean signed error is -9.8%, and its largest is 3.71 Å². Its differences between related molecules are 38% off, and 10 of the 11 that are clearly not zero have the right sign. On those 13, BEB on G₀W₀'s levels is off by 22.7%, and misses the limits too. On 7 more (alcohols, oxides of nitrogen and C2H2), which are too few to judge, the two are off by 12.5% and 20.6%, or 16.1% and 19.5% with a rough value for SiMe4.", "The rates, and the cross sections away from the peak, aren't checked.", "On 240 measured photoelectron bands up to 20 eV, of 50 small closed-shell molecules with no metal (matched in order), G₀W₀ is off by a mean of 0.24 eV (1.6%) and at most 1.0 eV, which passes the limit of 3% that was set beforehand. On 58 measured first bands of closed shells, many with heavy atoms, G₀W₀ is off by a mean of 0.15 eV (1.3%) and at most 0.5 eV, which passes the limit of 3% that was set beforehand. Radicals' aren't checked.", "On 16 measured polarisabilities (of hydrides, halides, three metallocenes and OsO4), ωB97M-V is off by a mean of 0.31 Å³ (3.6%), which passes the limit of 6% that was set beforehand, as do its trends. It had no case like this one, so this counts as unchecked."], "vertical_ionisation_energy_eV": {"ωB97M-V": 9.25, "PBE0-D3(BJ)": 9.13, "r²SCAN-D4": 9.1, "B2GP-PLYP-D3(BJ)": 9.2, "CCSD(T)": 9.26}, "Hartree–Fock_orbitals_[binding_eV,kinetic_eV,electrons]": [[10.0, 42.5, 2, "moved to the ionisation energy"], [11.7, 21.3, 2], [13.8, 54.8, 2], [16.5, 42.7, 2], [21.5, 287.8, 6], [21.6, 302.4, 4], [29.4, 52.5, 2], [106.1, 151.2, 6], [158.4, 79.2, 2], [421.9, 601.9, 2]], "BEB_cross_section_Å²": {"10 eV": 0.0989, "12 eV": 0.405, "15 eV": 1.16, "20 eV": 2.39, "30 eV": 4.12, "50 eV": 5.62, "70 eV": 6.0, "100 eV": 5.95, "200 eV": 5.03, "500 eV": 3.25, "1000 eV": 2.09}, "its_peak": {"eV": 80, "Å²": 6.03}, "BEB_rate_coefficient_for_Maxwellian_electrons_m³_per_s": {"kT = 2 eV": {"value": 2.1e-16, "with_the_methods'_highest_and_lowest_ionisation_energies": [2.1e-16, 2.3e-16]}, "kT = 3 eV": {"value": 1.5e-15, "with_the_methods'_highest_and_lowest_ionisation_energies": [1.5e-15, 1.6e-15]}, "kT = 5 eV": {"value": 9e-15, "with_the_methods'_highest_and_lowest_ionisation_energies": [9e-15, 9.3e-15]}, "kT = 10 eV": {"value": 4.3e-14, "with_the_methods'_highest_and_lowest_ionisation_energies": [4.3e-14, 4.4e-14]}}, "on_G₀W₀'s_levels": {"G₀W₀_levels_[binding_eV,kinetic_eV,electrons,make-up]": [[9.3, 46.5, 2, "94% N 2p"], [11.5, 25.0, 2, "62% H 1s"], [13.0, 79.9, 2, "48% N 2p, 28% Zn 4s"], [15.6, 85.3, 2, "53% N 2p, 29% H 1s"], [17.2, 302.9, 6, "99% Zn 3d"], [17.4, 248.0, 4, "82% Zn 3d"], [25.7, 52.2, 2, "63% N 2s, 30% H 1s"], [90.5, 150.6, 6, "100% Zn 3p", "DFT's"], [137.7, 78.8, 2, "99% Zn 3s", "DFT's"], [391.0, 601.5, 2, "100% N 1s", "DFT's"]], "BEB_cross_section_Å²": {"10 eV": 0.0869, "12 eV": 0.395, "15 eV": 1.14, "20 eV": 2.4, "30 eV": 4.19, "50 eV": 5.77, "70 eV": 6.23, "100 eV": 6.27, "200 eV": 5.46, "500 eV": 3.63, "1000 eV": 2.35}, "its_peak": {"eV": 86, "Å²": 6.3}, "BEB_rate_coefficient_for_Maxwellian_electrons_m³_per_s": {"kT = 2 eV": 2.1e-16, "kT = 3 eV": 1.5e-15, "kT = 5 eV": 9e-15, "kT = 10 eV": 4.4e-14}, "agreement": "Its first level, at 9.29 eV, is within 1% of ωB97M-V's vertical ionisation energy. Its peak is 4% above that on Hartree–Fock's levels, and its rate at kT = 3 eV is 2% below theirs."}, "in_ωB97M-V": {"dipole_moment_D": 0.72, "mean_polarisability_Å³": 5.46}, "atoms_in_ωB97X-D3(BJ)_Å": "Zn 0.000 0.000 0.000; H -0.328 0.323 -1.452; N 0.322 -0.337 1.756; H 0.130 -1.239 2.163; H 1.098 0.087 2.240", "run_times": ["ωB97X-D3(BJ) relaxations of a neutral species, with its vibrations, and its single points in four functionals and with spin–orbit coupling, and its ions at that structure, its Hartree–Fock orbitals and its dipole in small fields, in PySCF (5 atoms): 111 s on 4 vCPUs (Intel Xeon).", "ωB97X-D3(BJ) single points of a neutral and its cation, with the neutral's Hartree–Fock orbitals and G0W0 levels, in PySCF (5 atoms): 21 s on 4 vCPUs (Intel Xeon)."]}